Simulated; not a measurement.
{"formula": "ErMn2", "space_group": "Cmcm", "property": "electric field gradients and quadrupole couplings", "method": {"name": "r²SCAN", "program": "our DFT code", "known_error": "In our tests on 74 crystals, none a known magnet or with a U, 83 quadrupole couplings lay typically 10% from the measured ones, but small ones can be far off, and in four salts with nearly degenerate d orbitals Fe's Mössbauer splittings were mostly 1.6 to 3 times too large."}, "notes": ["The gradients are for atoms at rest. Vzz is the tensor's principal value of largest size. A coupling is the size of eQVzz/h, for the isotope's tabulated quadrupole moment Q (Stone, IAEA, INDC(NDS)-0833, 2021). A site's number counts its element's sites in the structure's order.", "The gradients are those of the magnetic state, whose order, uneven filling of the orbitals or slight distortion can give a site a gradient or an asymmetry that the structure's symmetry forbids. Where it makes a site's atoms differ, the largest is given. An NQR line leaves out the hyperfine field of that order, which would split it.", "In our tests on five metals of lanthanides with 4f in the core, each relaxed in both codes, our DFT code's and VASP's gradients at atoms other than the lanthanide and Pt differed by up to a quarter, and small ones and their asymmetries by more.", "Any hyperfine field from the 4f moments of Er is left out.", "The remaining notes are on the crystal's structure and ground state.", "The crystal's structure is within 0.1 Å of space group P6_3/mmc.", "A real form can lie above another if it is made at high pressure or temperature. DFT can also misrank two forms, as r²SCAN puts rutile above anatase, and hcp Co above bcc.", "Er is calculated as trivalent, with its 4f electrons held in the core, so their moment and levels are left out. Its PAW file is pslibrary's, regenerated with an added f projector that was set by agreement with VASP.", "r²SCAN can give a metal moments that are too large, or that the real one lacks, and can choose the wrong order.", "r²SCAN's large moments on Mn made several metals' volumes over 5% too large in our tests."], "caution": "The crystal's structure or ground state is in some doubt; see the notes after the results.", "values": {"sites": {"Er": {"Vzz_1e21_V_per_m2": null}, "Mn1": {"Vzz_1e21_V_per_m2": -1.85, "asymmetry": 0.23, "Vzz_axis": "along c", "isotope": "55Mn", "quadrupole_coupling_size_MHz": 14.8, "highest_NQR_line_MHz": 4.39}, "Mn2": {"Vzz_1e21_V_per_m2": -1.66, "asymmetry": 0.43, "Vzz_axis": "towards a neighbouring Mn", "isotope": "55Mn", "quadrupole_coupling_size_MHz": 13.3, "highest_NQR_line_MHz": 3.85}, "Mn3": {"Vzz_1e21_V_per_m2": -1.94, "asymmetry": 0.72, "isotope": "55Mn", "quadrupole_coupling_size_MHz": 15.5, "highest_NQR_line_MHz": 4.28}}}, "structure": {"cell": {"a": 5.507, "b": 9.441, "c": 8.981}, "sites": [["Er", "8f", 0, 0.3315, 0.0622], ["Mn", "4a", 0, 0, 0], ["Mn", "4c", 0, 0.8331, 0.25], ["Mn", "8g", 0.2469, 0.5832, 0.25]], "relaxed_in": "r²SCAN", "starting_structure": "a calculated one from the Materials Project"}, "ground_state": {"method": "r²SCAN", "program": "our DFT code", "energy_above_hull_meV_per_atom": 11, "magnetic_order_without_4f_moments": "antiferromagnetic"}, "notes_on_the_results": {"notes": ["In 10²¹ V/m², Vzz comes out as −4.04 (asymmetry 0.34) at Er. That isn't given as a value, since the 4f electrons are frozen as a round shell, which leaves out their own gradient.", "By Löwdin's projections, Mn1's d orbitals hold 5.53 electrons, and dxy + dx²−y² − (dxz + dyz)/2 − dz² is −0.04, with z along the axis of Vzz; Mn2's d orbitals hold 5.51 electrons, and dxy + dx²−y² − (dxz + dyz)/2 − dz² is −0.06, with z along the axis of Vzz; Mn3's d orbitals hold 5.51 electrons, and dxy + dx²−y² − (dxz + dyz)/2 − dz² is −0.06, with z along the axis of Vzz. These counts move charge from anions to cations, so they compare only between sites with like neighbours, and to about 0.03 electron. A positive imbalance makes Vzz more positive, but uneven p orbitals, which aren't counted, often outweigh it.", "The remaining notes are on the crystal's structure and ground state.", "The crystal's relaxation began in space group C2/m with 12 atoms in the primitive cell, and ended within 0.03 Å of the higher symmetry of space group Cmcm.", "The crystal lies 11 meV per atom above another structure of this formula, one from the Materials Project in space group Fd-3m.", "In its magnetic order, a distortion shifts atoms by up to 0.10 Å, which is averaged out in the structure that is given."]}, "run_times": {"this_property": ["Our DFT code, r²SCAN single point with electric field gradients, 2 runs (24 atoms, spin-polarised): 3.2 min (192 k-points) and 5.8 min (400 k-points) on 16 vCPUs (AMD EPYC).", "Our DFT code, r²SCAN single point (24 atoms, 192 k-points, spin-polarised): 4.3 min on 16 vCPUs (AMD EPYC).", "Together these used 3.6 vCPU-hours."]}}